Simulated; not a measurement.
{"formula": "HgCd4O5", "space_group": "C2/m", "property": "surface energy and work function", "of": {"face": "(0 1 0)", "termination": "HgCd4O5, with HgCd4O5 at 1.67 Å beneath it as cut"}, "method": {"name": "r²SCAN on a slab", "program": "dft", "known_error": "In our r²SCAN tests, work functions were 0.2 eV too low on average and up to 0.7 (37 faces of 16 crystals), and five elements' mean surface energies within 21% of measurement; compounds' are untested."}, "notes": ["The surface stress is rough: in our test on one face of a metal, it went from 0.8 to 1.9 N/m with the mesh and the thickness.", "The cut breaks 20.2 Cd–O (2.33 to 2.37 Å) and 5.0 Hg–O (2.44 Å) bonds per nm², for the two new faces together.", "The slab is bare and stoichiometric. A learned potential (PET-OMat) chose its cut and starting positions, from which r²SCAN relaxed it. A reconstruction may have been missed, and no other thickness was tried.", "The values leave out spin–orbit coupling."], "caution": "The crystal's structure or ground state is in some doubt; see the notes after the results.", "structure": {"cell": {"a": 11.124, "b": 3.349, "c": 8.218, "beta": 119.73}, "sites": [["Hg", "2a", 0, 0, 0], ["Cd", "4i", 0.2022, 0, 0.7983], ["Cd", "4i", 0.4023, 0, 0.6011], ["O", "2c", 0, 0, 0.5], ["O", "4i", 0.2018, 0, 0.3059], ["O", "4i", 0.3947, 0, 0.1059]], "relaxed_in": "r²SCAN", "starting_structure": "a calculated one from the Alexandria database", "slab": {"atoms": 70, "thickness_A": 11.7, "surface_cell": {"a": 8.22, "b": 10.03, "gamma": 74.4}}}, "values": {"surface_energy_J_per_m2": 1.27, "work_function_eV": 4.91, "tensile_surface_stress_averaged_over_directions_N_per_m": 0.4, "outer_atoms_move_out_from_slab_middle_A": {"Cd": -0.11, "O": -0.08, "Hg": 0.15}}, "ground_state": {"method": "r²SCAN", "program": "dft", "energy_above_hull_meV_per_atom": 47, "magnetic_order": "none"}, "notes_on_the_results": {"notes": ["The remaining notes are on the crystal's structure and ground state.", "The ground state's bands, in r²SCAN, touch or overlap only slightly, and that functional can close a real gap.", "Spin–orbit coupling takes the ground state's density of states at the Fermi level from 0.05 to 0.03 per eV per atom."]}, "run_times": {"this_property": ["The learned potential PET-OMat, first guess at the structure, which DFT may not use (10 atoms): 13 s on 4 vCPUs (Intel Xeon).", "The learned potential PET-OMat, screening and relaxations of candidate slabs, 3 runs (at most 112 atoms): from 39 s (1 face) to 4.7 min (18 faces) on 16 vCPUs (Intel Xeon), summing to 6.4 min.", "r²SCAN relaxation in a fixed cell, 3 runs (cell with vacuum): from 65 s (50 atoms, 33 k-points, 4 steps) to 99 s (100 atoms, 15 k-points, 5 steps) on 16 vCPUs, summing to 4.2 min.", "r²SCAN single point, 6 runs: from 32 s (10 atoms, 1,638 k-points) to 4.6 min (100 atoms, 32 k-points, cell with vacuum) on 16 vCPUs, summing to 9.7 min.", "r²SCAN single point with band energies (100 atoms, 32 k-points, bands at 17 k-points, cell with vacuum): 4.0 min on 16 vCPUs (Intel Xeon).", "Together these used 6.5 vCPU-hours.", "These runs were for 3 cuts of its faces together."]}}